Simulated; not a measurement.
{"material": "amorphous Be₂Ta₂O₇ on 4H-SiC", "family": "amorphous insulators on GaN and silicon carbide", "design": {"channel": "4H-SiC", "host": "Be", "guest": "Ta", "share": 0.5, "nitrogen": 0}, "what": "one periodic stack of amorphous Be₂Ta₂O₇ and 4H-SiC(0001), with two interfaces", "formula": "Be20Ta20C120H24O82Si120", "method": "Quenched from the melt with the learned potential PET-MAD, and partly relaxed in r²SCAN with the channel's inner planes held. The barriers use this stack's line-up, HSE06 edges for the channel, and dielectric-dependent PBE0 edges for the vibrating glass. The channel is two mirrored halves, whose backs are capped with hydrogen and face each other across a gap.", "check_against_measurements": {"summary": "Barriers for holes were compared with 18 photoemission values from three groups, mostly of simple oxides on GaN. A change of insulator within one group's values was 0.63 eV off, against 1.03 eV for predicting no change, but among the metal oxides alone it was hardly better than predicting no change. Barriers for electrons failed the same check (1.6 eV off, no better than no change), and oxynitrides, the interface's own dipole and the other properties are unchecked.", "properties": {"barrier for holes": {"bar": "missed, with an error in a change of 0.63 eV, where 0.5 was allowed and predicting no change gives 1.03", "least_change_taken_as_resolved": "0.65 eV"}}, "failed": {"barrier for electrons": "an error in a change of 1.63 eV, against a bar of 0.50 and 1.60 for predicting no change"}}, "known_limit": "Against 12 measured cases on GaN and SiC, ten of this method's conduction edges were within about 0.8 eV, as often high as low. MgO's was about 3 eV too low, and that of an oxide of Al and Ti 1.5 eV too high. So a change in the barrier for electrons between insulators was no better than predicting none.", "caveats": ["By our own rule, a cell is partly crystallised if its cations' strongest Bragg peak is over half a perfect crystal's. Glassy ones have 0.15 to 0.4 of it, and some lie between.", "The hybrid's gaps of these glasses can miss those of real films by about 2 eV either way. Silica's is 9.9 eV against a measured 8.9 (Afanas'ev and Stesmans, 2000), and MgO's barriers on GaN are 2.3 eV for holes and 0.1 for electrons, against a measured 1.2 and 2.8 (Supardan and colleagues, 2019)."], "quench_ps": 14.1, "partly_crystallised": false, "strongest_bragg_peak_of_the_cations": 0.155, "barriers_ev": {"electrons": 0.755, "holes": 2.306}, "r2scan_gap_at_one_k_point_ev": 2.718, "largest_force_left_ev_angstrom": 0.113, "structure_from_learned_potential": {"lattice_angstrom": [[9.228, 5.328, 0.0], [-9.228, 5.328, 0.0], [0.0, 0.0, 44.523]], "sites_fractional": [["Si", 0.0043, 0.5025, 0.6148], ["Si", 0.1655, 0.8304, 0.6153], ["Si", 0.9975, 0.0, 0.6159], ["Si", 0.1671, 0.3356, 0.6145], ["Si", 0.3324, 0.6695, 0.6152], ["Si", 0.3341, 0.1676, 0.6167], ["Si", 0.5009, 0.5028, 0.6159], ["Si", 0.6669, 0.8354, 0.6153], ["Si", 0.5023, 0.9975, 0.6168], ["Si", 0.6698, 0.339, 0.6174], ["Si", 0.8325, 0.671, 0.6151], ["Si", 0.8387, 0.1716, 0.6153], ["C", 0.1674, 0.6675, 0.6], ["C", 0.3348, 0.0007, 0.6029], ["C", 0.167, 0.1665, 0.6023], ["C", 0.3352, 0.5022, 0.6019], ["C", 0.5009, 0.8333, 0.6009], ["C", 0.5013, 0.3349, 0.6026], ["C", 0.6657, 0.6681, 0.6008], ["C", 0.8332, 0.0021, 0.6012], ["C", 0.6679, 0.1703, 0.6034], ["C", 0.8349, 0.5032, 0.6024], ["C", 0.0002, 0.835, 0.6015], ["C", 0.0021, 0.3362, 0.6001], ["Si", 0.1668, 0.6667, 0.5585], ["Si", 0.3337, 0.0001, 0.5597], ["Si", 0.1665, 0.1662, 0.5593], ["Si", 0.3339, 0.5007, 0.5592], ["Si", 0.5002, 0.8333, 0.5589], ["Si", 0.5004, 0.3334, 0.5595], ["Si", 0.6662, 0.6669, 0.5588], ["Si", 0.8332, 0.0003, 0.559], ["Si", 0.6667, 0.1675, 0.5598], ["Si", 0.8334, 0.5004, 0.5594], ["Si", 0.9998, 0.8334, 0.5591], ["Si", 0.0004, 0.3338, 0.5585], ["C", 0.1667, 0.5, 0.5449], ["C", 0.3333, 0.8333, 0.5449], ["C", 0.1667, 1.0, 0.5449], ["C", 0.3333, 0.3333, 0.5449], ["C", 0.5, 0.6667, 0.5449], ["C", 0.5, 0.1667, 0.5449], ["C", 0.6667, 0.5, 0.5449], ["C", 0.8333, 0.8333, 0.5449], ["C", 0.6667, 1.0, 0.5449], ["C", 0.8333, 0.3333, 0.5449], ["C", 0.0, 0.6667, 0.5449], ["C", 0.0, 0.1667, 0.5449], ["Si", 0.1667, 0.5, 0.5024], ["Si", 0.3333, 0.8333, 0.5024], ["Si", 0.1667, 1.0, 0.5024], ["Si", 0.3333, 0.3333, 0.5024], ["Si", 0.5, 0.6667, 0.5024], ["Si", 0.5, 0.1667, 0.5024], ["Si", 0.6667, 0.5, 0.5024], ["Si", 0.8333, 0.8333, 0.5024], ["Si", 0.6667, 1.0, 0.5024], ["Si", 0.8333, 0.3333, 0.5024], ["Si", 0.0, 0.6667, 0.5024], ["Si", 0.0, 0.1667, 0.5024], ["C", 0.1667, 0.6667, 0.4882], ["C", 0.3333, 0.0, 0.4882], ["C", 0.1667, 0.1667, 0.4882], ["C", 0.3333, 0.5, 0.4882], ["C", 0.5, 0.8333, 0.4882], ["C", 0.5, 0.3333, 0.4882], ["C", 0.6667, 0.6667, 0.4882], ["C", 0.8333, 0.0, 0.4882], ["C", 0.6667, 0.1667, 0.4882], ["C", 0.8333, 0.5, 0.4882], ["C", 0.0, 0.8333, 0.4882], ["C", 0.0, 0.3333, 0.4882], ["Si", 0.1667, 0.6667, 0.4458], ["Si", 0.3333, 0.0, 0.4458], ["Si", 0.1667, 0.1667, 0.4458], ["Si", 0.3333, 0.5, 0.4458], ["Si", 0.5, 0.8333, 0.4458], ["Si", 0.5, 0.3333, 0.4458], ["Si", 0.6667, 0.6667, 0.4458], ["Si", 0.8333, 0.0, 0.4458], ["Si", 0.6667, 0.1667, 0.4458], ["Si", 0.8333, 0.5, 0.4458], ["Si", 0.0, 0.8333, 0.4458], ["Si", 0.0, 0.3333, 0.4458], ["C", 1.0, 0.5, 0.4318], ["C", 0.1667, 0.8333, 0.4318], ["C", 0.0, 0.0, 0.4318], ["C", 0.1667, 0.3333, 0.4318], ["C", 0.3333, 0.6667, 0.4318], ["C", 0.3333, 0.1667, 0.4318], ["C", 0.5, 0.5, 0.4318], ["C", 0.6667, 0.8333, 0.4318], ["C", 0.5, 1.0, 0.4318], ["C", 0.6667, 0.3333, 0.4318], ["C", 0.8333, 0.6667, 0.4318], ["C", 0.8333, 0.1667, 0.4318], ["Si", 1.0, 0.5, 0.3893], ["Si", 0.1667, 0.8333, 0.3893], ["Si", 0.0, 0.0, 0.3893], ["Si", 0.1667, 0.3333, 0.3893], ["Si", 0.3333, 0.6667, 0.3893], ["Si", 0.3333, 0.1667, 0.3893], ["Si", 0.5, 0.5, 0.3893], ["Si", 0.6667, 0.8333, 0.3893], ["Si", 0.5, 1.0, 0.3893], ["Si", 0.6667, 0.3333, 0.3893], ["Si", 0.8333, 0.6667, 0.3893], ["Si", 0.8333, 0.1667, 0.3893], ["C", 0.1667, 0.6667, 0.3751], ["C", 0.3333, 0.0, 0.3751], ["C", 0.1667, 0.1667, 0.3751], ["C", 0.3333, 0.5, 0.3751], ["C", 0.5, 0.8333, 0.3751], ["C", 0.5, 0.3333, 0.3751], ["C", 0.6667, 0.6667, 0.3751], ["C", 0.8333, 0.0, 0.3751], ["C", 0.6667, 0.1667, 0.3751], ["C", 0.8333, 0.5, 0.3751], ["C", 0.0, 0.8333, 0.3751], ["C", 0.0, 0.3333, 0.3751], ["H", 0.1667, 0.6667, 0.3511], ["H", 0.3333, 0.0, 0.3511], ["H", 0.1667, 0.1667, 0.3511], ["H", 0.3333, 0.5, 0.3511], ["H", 0.5, 0.8333, 0.3511], ["H", 0.5, 0.3333, 0.3511], ["H", 0.6667, 0.6667, 0.3511], ["H", 0.8333, 0.0, 0.3511], ["H", 0.6667, 0.1667, 0.3511], ["H", 0.8333, 0.5, 0.3511], ["H", 0.0, 0.8333, 0.3511], ["H", 0.0, 0.3333, 0.3511], ["Si", 0.9976, 0.5091, 0.9971], ["Si", 0.1704, 0.8424, 0.9991], ["Si", 0.995, 0.0028, 0.9985], ["Si", 0.1671, 0.344, 0.9967], ["Si", 0.3347, 0.6732, 0.0014], ["Si", 0.3356, 0.1718, 0.9988], ["Si", 0.5029, 0.4999, 0.0007], ["Si", 0.6624, 0.8289, 0.0012], ["Si", 0.5031, 0.9992, 0.0008], ["Si", 0.6616, 0.3284, 0.9997], ["Si", 0.8305, 0.6656, 0.9989], ["Si", 0.8307, 0.1755, 1.0], ["C", 0.1657, 0.6718, 0.0132], ["C", 0.3364, 0.005, 0.0136], ["C", 0.1652, 0.1715, 0.0113], ["C", 0.3347, 0.5032, 0.013], ["C", 0.5012, 0.8346, 0.0158], ["C", 0.4987, 0.3337, 0.0148], ["C", 0.6681, 0.667, 0.0149], ["C", 0.8294, 0.0028, 0.0128], ["C", 0.6642, 0.1671, 0.0154], ["C", 0.8295, 0.4995, 0.0131], ["C", 0.9983, 0.8355, 0.0124], ["C", 0.0017, 0.3415, 0.0123], ["Si", 0.1659, 0.6675, 0.056], ["Si", 0.334, 0.0011, 0.0563], ["Si", 0.1664, 0.168, 0.0554], ["Si", 0.3331, 0.4999, 0.0561], ["Si", 0.5004, 0.8337, 0.0574], ["Si", 0.4998, 0.333, 0.0567], ["Si", 0.6672, 0.6664, 0.0569], ["Si", 0.8326, 0.0006, 0.0561], ["Si", 0.6662, 0.1669, 0.057], ["Si", 0.8326, 0.4998, 0.0559], ["Si", 0.9996, 0.8335, 0.0558], ["Si", 0.0008, 0.3354, 0.0556], ["C", 0.1667, 0.5, 0.0706], ["C", 0.3333, 0.8333, 0.0706], ["C", 0.1667, 1.0, 0.0706], ["C", 0.3333, 0.3333, 0.0706], ["C", 0.5, 0.6667, 0.0706], ["C", 0.5, 0.1667, 0.0706], ["C", 0.6667, 0.5, 0.0706], ["C", 0.8333, 0.8333, 0.0706], ["C", 0.6667, 1.0, 0.0706], ["C", 0.8333, 0.3333, 0.0706], ["C", 0.0, 0.6667, 0.0706], ["C", 0.0, 0.1667, 0.0706], ["Si", 0.1667, 0.5, 0.1131], ["Si", 0.3333, 0.8333, 0.1131], ["Si", 0.1667, 1.0, 0.1131], ["Si", 0.3333, 0.3333, 0.1131], ["Si", 0.5, 0.6667, 0.1131], ["Si", 0.5, 0.1667, 0.1131], ["Si", 0.6667, 0.5, 0.1131], ["Si", 0.8333, 0.8333, 0.1131], ["Si", 0.6667, 1.0, 0.1131], ["Si", 0.8333, 0.3333, 0.1131], ["Si", 0.0, 0.6667, 0.1131], ["Si", 0.0, 0.1667, 0.1131], ["C", 0.1667, 0.6667, 0.1273], ["C", 0.3333, 0.0, 0.1273], ["C", 0.1667, 0.1667, 0.1273], ["C", 0.3333, 0.5, 0.1273], ["C", 0.5, 0.8333, 0.1273], ["C", 0.5, 0.3333, 0.1273], ["C", 0.6667, 0.6667, 0.1273], ["C", 0.8333, 0.0, 0.1273], ["C", 0.6667, 0.1667, 0.1273], ["C", 0.8333, 0.5, 0.1273], ["C", 0.0, 0.8333, 0.1273], ["C", 0.0, 0.3333, 0.1273], ["Si", 0.1667, 0.6667, 0.1697], ["Si", 0.3333, 0.0, 0.1697], ["Si", 0.1667, 0.1667, 0.1697], ["Si", 0.3333, 0.5, 0.1697], ["Si", 0.5, 0.8333, 0.1697], ["Si", 0.5, 0.3333, 0.1697], ["Si", 0.6667, 0.6667, 0.1697], ["Si", 0.8333, 0.0, 0.1697], ["Si", 0.6667, 0.1667, 0.1697], ["Si", 0.8333, 0.5, 0.1697], ["Si", 0.0, 0.8333, 0.1697], ["Si", 0.0, 0.3333, 0.1697], ["C", 1.0, 0.5, 0.1837], ["C", 0.1667, 0.8333, 0.1837], ["C", 0.0, 0.0, 0.1837], ["C", 0.1667, 0.3333, 0.1837], ["C", 0.3333, 0.6667, 0.1837], ["C", 0.3333, 0.1667, 0.1837], ["C", 0.5, 0.5, 0.1837], ["C", 0.6667, 0.8333, 0.1837], ["C", 0.5, 1.0, 0.1837], ["C", 0.6667, 0.3333, 0.1837], ["C", 0.8333, 0.6667, 0.1837], ["C", 0.8333, 0.1667, 0.1837], ["Si", 1.0, 0.5, 0.2262], ["Si", 0.1667, 0.8333, 0.2262], ["Si", 0.0, 0.0, 0.2262], ["Si", 0.1667, 0.3333, 0.2262], ["Si", 0.3333, 0.6667, 0.2262], ["Si", 0.3333, 0.1667, 0.2262], ["Si", 0.5, 0.5, 0.2262], ["Si", 0.6667, 0.8333, 0.2262], ["Si", 0.5, 1.0, 0.2262], ["Si", 0.6667, 0.3333, 0.2262], ["Si", 0.8333, 0.6667, 0.2262], ["Si", 0.8333, 0.1667, 0.2262], ["C", 0.1667, 0.6667, 0.2404], ["C", 0.3333, 0.0, 0.2404], ["C", 0.1667, 0.1667, 0.2404], ["C", 0.3333, 0.5, 0.2404], ["C", 0.5, 0.8333, 0.2404], ["C", 0.5, 0.3333, 0.2404], ["C", 0.6667, 0.6667, 0.2404], ["C", 0.8333, 0.0, 0.2404], ["C", 0.6667, 0.1667, 0.2404], ["C", 0.8333, 0.5, 0.2404], ["C", 0.0, 0.8333, 0.2404], ["C", 0.0, 0.3333, 0.2404], ["H", 0.1667, 0.6667, 0.2644], ["H", 0.3333, 0.0, 0.2644], ["H", 0.1667, 0.1667, 0.2644], ["H", 0.3333, 0.5, 0.2644], ["H", 0.5, 0.8333, 0.2644], ["H", 0.5, 0.3333, 0.2644], ["H", 0.6667, 0.6667, 0.2644], ["H", 0.8333, 0.0, 0.2644], ["H", 0.6667, 0.1667, 0.2644], ["H", 0.8333, 0.5, 0.2644], ["H", 0.0, 0.8333, 0.2644], ["H", 0.0, 0.3333, 0.2644], ["Ta", 0.511, 0.837, 0.6829], ["O", 0.2008, 0.3361, 0.7529], ["O", 0.1476, 0.0554, 0.9142], ["O", 0.0894, 0.4885, 0.8862], ["Ta", 0.1579, 0.672, 0.6813], ["O", 0.1358, 0.8339, 0.754], ["O", 0.7427, 0.4944, 0.8044], ["O", 0.8165, 0.202, 0.9646], ["O", 0.5229, 0.9276, 0.9086], ["O", 0.7418, 0.2856, 0.9066], ["O", 0.0672, 0.8628, 0.8599], ["Be", 0.4411, 0.5112, 0.6844], ["O", 0.7589, 0.6737, 0.8621], ["O", 0.9706, 0.4208, 0.7977], ["Ta", 0.4895, 0.771, 0.9338], ["O", 0.0214, 0.2292, 0.9075], ["Be", 0.8212, 0.8293, 0.6654], ["O", 0.1633, 0.3374, 0.6511], ["Be", 0.563, 0.9359, 0.8748], ["O", 0.3905, 0.9819, 0.7867], ["O", 0.4894, 0.6606, 0.6967], ["O", 0.4883, 0.5048, 0.8668], ["O", 0.5693, 0.409, 0.9149], ["Be", 0.1819, 0.0313, 0.8464], ["O", 0.2452, 0.8532, 0.9036], ["Be", 0.9047, 0.8421, 0.8601], ["O", 0.8079, 0.6699, 0.7479], ["O", 0.9722, 0.9784, 0.6521], ["O", 0.0375, 0.0013, 0.7535], ["O", 0.3528, 0.1858, 0.9619], ["Ta", 0.6888, 0.3308, 0.7003], ["O", 0.3302, 0.8071, 0.7004], ["Be", 0.6501, 0.3533, 0.8955], ["O", 0.1396, 0.4969, 0.699], ["Ta", 0.7871, 0.3729, 0.7838], ["Ta", 0.3058, 0.3228, 0.8522], ["O", 0.1726, 0.3741, 0.9595], ["O", 0.6783, 0.3711, 0.6551], ["O", 0.6422, 0.9528, 0.8149], ["Be", 0.9885, 0.078, 0.8287], ["O", 0.8085, 0.6756, 0.6519], ["O", 0.6375, 0.971, 0.7092], ["O", 0.8696, 0.925, 0.8352], ["Be", 0.6607, 0.647, 0.9494], ["O", 0.7079, 0.382, 0.7437], ["O", 0.0192, 0.5036, 0.6514], ["Ta", 0.0155, 0.4112, 0.8425], ["O", 0.9596, 0.6498, 0.9086], ["O", 0.3618, 0.3607, 0.703], ["O", 0.672, 0.2041, 0.8017], ["Be", 0.6731, 0.5311, 0.6652], ["O", 0.1946, 0.4108, 0.8389], ["Be", 0.9249, 0.6116, 0.9426], ["O", 0.3502, 0.6964, 0.9654], ["O", 0.6345, 0.6801, 0.8115], ["Ta", 0.9494, 0.0383, 0.9212], ["O", 0.8167, 0.658, 0.9609], ["Ta", 0.2389, 0.016, 0.7718], ["Ta", 0.0213, 0.1717, 0.7596], ["Be", 0.7189, 0.9959, 0.7387], ["O", 0.5144, 0.5111, 0.7519], ["O", 0.5125, 0.9784, 0.6526], ["O", 0.6745, 0.8352, 0.6525], ["O", 0.6752, 0.8496, 0.7559], ["Ta", 0.1741, 0.4205, 0.9168], ["O", 0.5051, 0.164, 0.7011], ["Ta", 0.5539, 0.6832, 0.775], ["O", 0.9899, 0.5739, 0.8459], ["O", 0.3356, 0.1852, 0.7448], ["O", 0.5998, 0.6709, 0.9161], ["O", 0.3352, 0.1726, 0.6539], ["Be", 0.7058, 0.8701, 0.8343], ["O", 0.0047, 0.1645, 0.8], ["Be", 0.6674, 0.5305, 0.7368], ["O", 0.6369, 0.3039, 0.9631], ["Ta", 0.279, 0.0094, 0.93], ["O", 0.4349, 0.3807, 0.8191], ["O", 0.3006, 0.3687, 0.8992], ["O", 0.156, 0.8054, 0.6512], ["O", 0.0127, 0.6862, 0.7041], ["O", 0.9764, 0.0025, 0.962], ["Be", 0.4994, 0.1724, 0.8572], ["O", 0.2908, 0.7872, 0.843], ["Be", 0.6968, 0.7641, 0.8858], ["O", 0.6711, 0.5039, 0.7004], ["Be", 0.6978, 0.1203, 0.8295], ["O", 0.7658, 0.0267, 0.925], ["O", 0.4067, 0.718, 0.7891], ["O", 0.3375, 0.6227, 0.913], ["Be", 0.5237, 0.3468, 0.9479], ["O", 0.8532, 0.232, 0.8455], ["Ta", 0.3288, 0.1696, 0.6966], ["O", 0.8397, 0.1481, 0.7492], ["O", 0.6224, 0.345, 0.8595], ["Be", 0.0087, 0.0203, 0.6874], ["Be", 0.4993, 0.4953, 0.902], ["O", 0.8506, 0.3172, 0.6995], ["O", 0.025, 0.1677, 0.7014], ["Ta", 0.432, 0.8777, 0.815], ["Ta", 0.9701, 0.8071, 0.7288], ["O", 0.867, 0.8831, 0.8942], ["O", 0.1184, 0.1423, 0.8511], ["O", 0.1487, 0.0062, 0.6998], ["O", 0.624, 0.8372, 0.8658], ["O", 0.1787, 0.0218, 0.8091], ["Ta", 0.6644, 0.1368, 0.9338], ["O", 0.328, 0.679, 0.6516], ["O", 0.9926, 0.5374, 0.9612], ["O", 0.184, 0.8737, 0.9628], ["O", 0.5156, 0.5045, 0.6532], ["O", 0.3458, 0.151, 0.8571], ["Ta", 0.0177, 0.3138, 0.68], ["Ta", 0.6323, 0.514, 0.8382], ["O", 0.4723, 0.1255, 0.9182], ["O", 0.546, 0.0497, 0.8516], ["O", 0.5265, 0.4958, 0.9641], ["O", 0.6418, 0.7877, 0.9646], ["Ta", 0.0928, 0.7156, 0.8782], ["Be", 0.3508, 0.3625, 0.7418], ["O", 0.865, 0.192, 0.6512], ["O", 0.5178, 0.9852, 0.9642], ["O", 0.8744, 0.8664, 0.6997]]}, "structure_after_r2scan": {"lattice_angstrom": [[9.228, 5.328, 0.0], [-9.228, 5.328, 0.0], [0.0, 0.0, 44.523]], "sites_fractional": [["Si", 0.0029, 0.5, 0.615], ["Si", 0.1639, 0.828, 0.6156], ["Si", 0.9956, 0.9971, 0.6163], ["Si", 0.1657, 0.3329, 0.615], ["Si", 0.3311, 0.6671, 0.6154], ["Si", 0.3324, 0.165, 0.6167], ["Si", 0.4995, 0.5, 0.6164], ["Si", 0.6653, 0.833, 0.6154], ["Si", 0.5013, 0.9947, 0.6173], ["Si", 0.6682, 0.3358, 0.6172], ["Si", 0.8308, 0.6679, 0.6154], ["Si", 0.8374, 0.1693, 0.6154], ["C", 0.1663, 0.6655, 0.6003], ["C", 0.3337, 0.9985, 0.6034], ["C", 0.1654, 0.1642, 0.6026], ["C", 0.3338, 0.4998, 0.6024], ["C", 0.4995, 0.8311, 0.6012], ["C", 0.4998, 0.3325, 0.6028], ["C", 0.6644, 0.6658, 0.6011], ["C", 0.8319, 0.9999, 0.6014], ["C", 0.6666, 0.1676, 0.6035], ["C", 0.8338, 0.5008, 0.6026], ["C", 0.999, 0.8327, 0.6019], ["C", 0.0012, 0.3341, 0.6003], ["Si", 0.1666, 0.6663, 0.5586], ["Si", 0.3336, 0.9996, 0.5598], ["Si", 0.1661, 0.1657, 0.5595], ["Si", 0.3338, 0.5003, 0.5593], ["Si", 0.4999, 0.8328, 0.559], ["Si", 0.5001, 0.333, 0.5596], ["Si", 0.6658, 0.6665, 0.559], ["Si", 0.8329, 0.9999, 0.5591], ["Si", 0.6664, 0.1669, 0.5599], ["Si", 0.8333, 0.5001, 0.5594], ["Si", 0.9996, 0.833, 0.5592], ["Si", 0.0004, 0.3336, 0.5586], ["C", 0.1667, 0.5, 0.5449], ["C", 0.3333, 0.8333, 0.5449], ["C", 0.1667, 1.0, 0.5449], ["C", 0.3333, 0.3333, 0.5449], ["C", 0.5, 0.6667, 0.5449], ["C", 0.5, 0.1667, 0.5449], ["C", 0.6667, 0.5, 0.5449], ["C", 0.8333, 0.8333, 0.5449], ["C", 0.6667, 1.0, 0.5449], ["C", 0.8333, 0.3333, 0.5449], ["C", 0.0, 0.6667, 0.5449], ["C", 0.0, 0.1667, 0.5449], ["Si", 0.1667, 0.5, 0.5024], ["Si", 0.3333, 0.8333, 0.5024], ["Si", 0.1667, 1.0, 0.5024], ["Si", 0.3333, 0.3333, 0.5024], ["Si", 0.5, 0.6667, 0.5024], ["Si", 0.5, 0.1667, 0.5024], ["Si", 0.6667, 0.5, 0.5024], ["Si", 0.8333, 0.8333, 0.5024], ["Si", 0.6667, 1.0, 0.5024], ["Si", 0.8333, 0.3333, 0.5024], ["Si", 0.0, 0.6667, 0.5024], ["Si", 0.0, 0.1667, 0.5024], ["C", 0.1667, 0.6667, 0.4882], ["C", 0.3333, 0.0, 0.4882], ["C", 0.1667, 0.1667, 0.4882], ["C", 0.3333, 0.5, 0.4882], ["C", 0.5, 0.8333, 0.4882], ["C", 0.5, 0.3333, 0.4882], ["C", 0.6667, 0.6667, 0.4882], ["C", 0.8333, 0.0, 0.4882], ["C", 0.6667, 0.1667, 0.4882], ["C", 0.8333, 0.5, 0.4882], ["C", 0.0, 0.8333, 0.4882], ["C", 0.0, 0.3333, 0.4882], ["Si", 0.1667, 0.6667, 0.4458], ["Si", 0.3333, 0.0, 0.4458], ["Si", 0.1667, 0.1667, 0.4458], ["Si", 0.3333, 0.5, 0.4458], ["Si", 0.5, 0.8333, 0.4458], ["Si", 0.5, 0.3333, 0.4458], ["Si", 0.6667, 0.6667, 0.4458], ["Si", 0.8333, 0.0, 0.4458], ["Si", 0.6667, 0.1667, 0.4458], ["Si", 0.8333, 0.5, 0.4458], ["Si", 0.0, 0.8333, 0.4458], ["Si", 0.0, 0.3333, 0.4458], ["C", 1.0, 0.5, 0.4318], ["C", 0.1667, 0.8333, 0.4318], ["C", 0.0, 0.0, 0.4318], ["C", 0.1667, 0.3333, 0.4318], ["C", 0.3333, 0.6667, 0.4318], ["C", 0.3333, 0.1667, 0.4318], ["C", 0.5, 0.5, 0.4318], ["C", 0.6667, 0.8333, 0.4318], ["C", 0.5, 1.0, 0.4318], ["C", 0.6667, 0.3333, 0.4318], ["C", 0.8333, 0.6667, 0.4318], ["C", 0.8333, 0.1667, 0.4318], ["Si", 1.0, 0.5, 0.3893], ["Si", 0.1667, 0.8333, 0.3893], ["Si", 0.0, 0.0, 0.3893], ["Si", 0.1667, 0.3333, 0.3893], ["Si", 0.3333, 0.6667, 0.3893], ["Si", 0.3333, 0.1667, 0.3893], ["Si", 0.5, 0.5, 0.3893], ["Si", 0.6667, 0.8333, 0.3893], ["Si", 0.5, 1.0, 0.3893], ["Si", 0.6667, 0.3333, 0.3893], ["Si", 0.8333, 0.6667, 0.3893], ["Si", 0.8333, 0.1667, 0.3893], ["C", 0.1667, 0.6667, 0.3751], ["C", 0.3333, 0.0, 0.3751], ["C", 0.1667, 0.1667, 0.3751], ["C", 0.3333, 0.5, 0.3751], ["C", 0.5, 0.8333, 0.3751], ["C", 0.5, 0.3333, 0.3751], ["C", 0.6667, 0.6667, 0.3751], ["C", 0.8333, 0.0, 0.3751], ["C", 0.6667, 0.1667, 0.3751], ["C", 0.8333, 0.5, 0.3751], ["C", 0.0, 0.8333, 0.3751], ["C", 0.0, 0.3333, 0.3751], ["H", 0.1667, 0.6667, 0.3511], ["H", 0.3333, 0.0, 0.3511], ["H", 0.1667, 0.1667, 0.3511], ["H", 0.3333, 0.5, 0.3511], ["H", 0.5, 0.8333, 0.3511], ["H", 0.5, 0.3333, 0.3511], ["H", 0.6667, 0.6667, 0.3511], ["H", 0.8333, 0.0, 0.3511], ["H", 0.6667, 0.1667, 0.3511], ["H", 0.8333, 0.5, 0.3511], ["H", 0.0, 0.8333, 0.3511], ["H", 0.0, 0.3333, 0.3511], ["Si", 0.998, 0.5048, 0.9979], ["Si", 0.1708, 0.8385, 0.9996], ["Si", 0.9955, 0.999, 0.9985], ["Si", 0.1665, 0.3391, 0.9969], ["Si", 0.3356, 0.6707, 0.0009], ["Si", 0.3375, 0.1679, 0.9983], ["Si", 0.5028, 0.4965, 0.001], ["Si", 0.6632, 0.826, 0.0007], ["Si", 0.5021, 0.0014, 0.0004], ["Si", 0.6645, 0.3282, 0.0002], ["Si", 0.8319, 0.6625, 0.9993], ["Si", 0.8303, 0.1695, 0.0008], ["C", 0.1672, 0.6689, 0.0133], ["C", 0.3356, 0.0025, 0.014], ["C", 0.1665, 0.1684, 0.0106], ["C", 0.3346, 0.5007, 0.0127], ["C", 0.502, 0.8348, 0.0146], ["C", 0.4988, 0.3308, 0.0148], ["C", 0.6682, 0.6644, 0.0148], ["C", 0.8304, 0.9989, 0.013], ["C", 0.6654, 0.1655, 0.0156], ["C", 0.8312, 0.498, 0.0139], ["C", 0.9992, 0.8331, 0.0125], ["C", 0.0012, 0.337, 0.0125], ["Si", 0.1665, 0.667, 0.0561], ["Si", 0.3341, 0.0008, 0.0564], ["Si", 0.1668, 0.1673, 0.0552], ["Si", 0.3331, 0.4995, 0.056], ["Si", 0.5007, 0.834, 0.0568], ["Si", 0.4996, 0.3324, 0.0567], ["Si", 0.6673, 0.666, 0.0568], ["Si", 0.8324, 0.9995, 0.0561], ["Si", 0.6661, 0.1664, 0.0571], ["Si", 0.8327, 0.4994, 0.0562], ["Si", 0.9996, 0.833, 0.0558], ["Si", 0.0006, 0.3345, 0.0557], ["C", 0.1667, 0.5, 0.0706], ["C", 0.3333, 0.8333, 0.0706], ["C", 0.1667, 1.0, 0.0706], ["C", 0.3333, 0.3333, 0.0706], ["C", 0.5, 0.6667, 0.0706], ["C", 0.5, 0.1667, 0.0706], ["C", 0.6667, 0.5, 0.0706], ["C", 0.8333, 0.8333, 0.0706], ["C", 0.6667, 1.0, 0.0706], ["C", 0.8333, 0.3333, 0.0706], ["C", 0.0, 0.6667, 0.0706], ["C", 0.0, 0.1667, 0.0706], ["Si", 0.1667, 0.5, 0.1131], ["Si", 0.3333, 0.8333, 0.1131], ["Si", 0.1667, 1.0, 0.1131], ["Si", 0.3333, 0.3333, 0.1131], ["Si", 0.5, 0.6667, 0.1131], ["Si", 0.5, 0.1667, 0.1131], ["Si", 0.6667, 0.5, 0.1131], ["Si", 0.8333, 0.8333, 0.1131], ["Si", 0.6667, 1.0, 0.1131], ["Si", 0.8333, 0.3333, 0.1131], ["Si", 0.0, 0.6667, 0.1131], ["Si", 0.0, 0.1667, 0.1131], ["C", 0.1667, 0.6667, 0.1273], ["C", 0.3333, 0.0, 0.1273], ["C", 0.1667, 0.1667, 0.1273], ["C", 0.3333, 0.5, 0.1273], ["C", 0.5, 0.8333, 0.1273], ["C", 0.5, 0.3333, 0.1273], ["C", 0.6667, 0.6667, 0.1273], ["C", 0.8333, 0.0, 0.1273], ["C", 0.6667, 0.1667, 0.1273], ["C", 0.8333, 0.5, 0.1273], ["C", 0.0, 0.8333, 0.1273], ["C", 0.0, 0.3333, 0.1273], ["Si", 0.1667, 0.6667, 0.1697], ["Si", 0.3333, 0.0, 0.1697], ["Si", 0.1667, 0.1667, 0.1697], ["Si", 0.3333, 0.5, 0.1697], ["Si", 0.5, 0.8333, 0.1697], ["Si", 0.5, 0.3333, 0.1697], ["Si", 0.6667, 0.6667, 0.1697], ["Si", 0.8333, 0.0, 0.1697], ["Si", 0.6667, 0.1667, 0.1697], ["Si", 0.8333, 0.5, 0.1697], ["Si", 0.0, 0.8333, 0.1697], ["Si", 0.0, 0.3333, 0.1697], ["C", 1.0, 0.5, 0.1837], ["C", 0.1667, 0.8333, 0.1837], ["C", 0.0, 0.0, 0.1837], ["C", 0.1667, 0.3333, 0.1837], ["C", 0.3333, 0.6667, 0.1837], ["C", 0.3333, 0.1667, 0.1837], ["C", 0.5, 0.5, 0.1837], ["C", 0.6667, 0.8333, 0.1837], ["C", 0.5, 1.0, 0.1837], ["C", 0.6667, 0.3333, 0.1837], ["C", 0.8333, 0.6667, 0.1837], ["C", 0.8333, 0.1667, 0.1837], ["Si", 1.0, 0.5, 0.2262], ["Si", 0.1667, 0.8333, 0.2262], ["Si", 0.0, 0.0, 0.2262], ["Si", 0.1667, 0.3333, 0.2262], ["Si", 0.3333, 0.6667, 0.2262], ["Si", 0.3333, 0.1667, 0.2262], ["Si", 0.5, 0.5, 0.2262], ["Si", 0.6667, 0.8333, 0.2262], ["Si", 0.5, 1.0, 0.2262], ["Si", 0.6667, 0.3333, 0.2262], ["Si", 0.8333, 0.6667, 0.2262], ["Si", 0.8333, 0.1667, 0.2262], ["C", 0.1667, 0.6667, 0.2404], ["C", 0.3333, 0.0, 0.2404], ["C", 0.1667, 0.1667, 0.2404], ["C", 0.3333, 0.5, 0.2404], ["C", 0.5, 0.8333, 0.2404], ["C", 0.5, 0.3333, 0.2404], ["C", 0.6667, 0.6667, 0.2404], ["C", 0.8333, 0.0, 0.2404], ["C", 0.6667, 0.1667, 0.2404], ["C", 0.8333, 0.5, 0.2404], ["C", 0.0, 0.8333, 0.2404], ["C", 0.0, 0.3333, 0.2404], ["H", 0.1667, 0.6667, 0.2644], ["H", 0.3333, 0.0, 0.2644], ["H", 0.1667, 0.1667, 0.2644], ["H", 0.3333, 0.5, 0.2644], ["H", 0.5, 0.8333, 0.2644], ["H", 0.5, 0.3333, 0.2644], ["H", 0.6667, 0.6667, 0.2644], ["H", 0.8333, 0.0, 0.2644], ["H", 0.6667, 0.1667, 0.2644], ["H", 0.8333, 0.5, 0.2644], ["H", 0.0, 0.8333, 0.2644], ["H", 0.0, 0.3333, 0.2644], ["Ta", 0.5088, 0.8317, 0.6833], ["O", 0.195, 0.319, 0.7548], ["O", 0.1538, 0.0315, 0.9156], ["O", 0.088, 0.4679, 0.8875], ["Ta", 0.1548, 0.6671, 0.6813], ["O", 0.1285, 0.8238, 0.7543], ["O", 0.7381, 0.4593, 0.8033], ["O", 0.8133, 0.1811, 0.9649], ["O", 0.5272, 0.9013, 0.9105], ["O", 0.754, 0.2792, 0.9093], ["O", 0.0686, 0.8364, 0.8603], ["Be", 0.4396, 0.5042, 0.6853], ["O", 0.762, 0.6488, 0.8622], ["O", 0.9619, 0.3882, 0.7987], ["Ta", 0.4865, 0.7372, 0.9326], ["O", 0.0323, 0.2057, 0.9049], ["Be", 0.8172, 0.8232, 0.6655], ["O", 0.1606, 0.3325, 0.6518], ["Be", 0.5672, 0.9054, 0.8763], ["O", 0.3835, 0.9552, 0.7882], ["O", 0.4863, 0.6547, 0.6974], ["O", 0.491, 0.4811, 0.8666], ["O", 0.5714, 0.3908, 0.9159], ["Be", 0.1796, 0.0056, 0.8473], ["O", 0.2464, 0.83, 0.905], ["Be", 0.9056, 0.8138, 0.8596], ["O", 0.7988, 0.659, 0.7489], ["O", 0.9684, 0.974, 0.6527], ["O", 0.026, 0.9887, 0.7538], ["O", 0.3626, 0.1766, 0.961], ["Ta", 0.6825, 0.3198, 0.6999], ["O", 0.3271, 0.8009, 0.7009], ["Be", 0.6605, 0.3431, 0.897], ["O", 0.1345, 0.4913, 0.6996], ["Ta", 0.778, 0.3316, 0.7829], ["Ta", 0.307, 0.2947, 0.8534], ["O", 0.17, 0.3616, 0.9594], ["O", 0.6754, 0.3653, 0.6551], ["O", 0.6379, 0.9279, 0.8175], ["Be", 0.989, 0.0517, 0.829], ["O", 0.8058, 0.6703, 0.6524], ["O", 0.6315, 0.9635, 0.7109], ["O", 0.8697, 0.8996, 0.8358], ["Be", 0.6647, 0.6331, 0.9495], ["O", 0.6981, 0.3637, 0.7438], ["O", 0.0173, 0.4996, 0.6518], ["Ta", 0.011, 0.3825, 0.8423], ["O", 0.9591, 0.6295, 0.9092], ["O", 0.3571, 0.3525, 0.7041], ["O", 0.6624, 0.174, 0.8041], ["Be", 0.6713, 0.5241, 0.6657], ["O", 0.1912, 0.3815, 0.8413], ["Be", 0.9231, 0.5974, 0.9433], ["O", 0.3538, 0.6916, 0.9644], ["O", 0.6383, 0.6648, 0.8117], ["Ta", 0.9548, 0.0158, 0.92], ["O", 0.8185, 0.65, 0.9612], ["Ta", 0.2414, 0.0006, 0.7727], ["Ta", 0.0137, 0.1589, 0.7607], ["Be", 0.7105, 0.9895, 0.7409], ["O", 0.5105, 0.4927, 0.7531], ["O", 0.5112, 0.9743, 0.6532], ["O", 0.6709, 0.8305, 0.653], ["O", 0.6751, 0.8451, 0.7575], ["Ta", 0.1727, 0.3946, 0.9163], ["O", 0.4977, 0.1537, 0.7013], ["Ta", 0.5603, 0.6707, 0.7753], ["O", 0.9877, 0.5465, 0.8469], ["O", 0.3317, 0.1713, 0.746], ["O", 0.6037, 0.647, 0.9163], ["O", 0.3314, 0.1685, 0.6542], ["Be", 0.7031, 0.837, 0.8342], ["O", 0.0013, 0.143, 0.8012], ["Be", 0.6638, 0.5105, 0.7382], ["O", 0.6459, 0.3081, 0.9639], ["Ta", 0.291, 0.9934, 0.9302], ["O", 0.4358, 0.3503, 0.8205], ["O", 0.307, 0.3455, 0.9001], ["O", 0.1534, 0.8022, 0.6518], ["O", 0.0095, 0.6814, 0.7046], ["O", 0.9736, 0.9927, 0.9617], ["Be", 0.4701, 0.1049, 0.8721], ["O", 0.2886, 0.7574, 0.8449], ["Be", 0.7, 0.7336, 0.8855], ["O", 0.6682, 0.4943, 0.7011], ["Be", 0.6894, 0.0945, 0.8326], ["O", 0.7799, 0.0249, 0.9217], ["O", 0.4083, 0.6955, 0.7909], ["O", 0.3375, 0.5936, 0.9112], ["Be", 0.5286, 0.3399, 0.9491], ["O", 0.8482, 0.206, 0.8477], ["Ta", 0.3234, 0.1619, 0.6966], ["O", 0.8289, 0.1463, 0.753], ["O", 0.6405, 0.3386, 0.862], ["Be", 0.0026, 0.0138, 0.6881], ["Be", 0.4963, 0.4681, 0.9016], ["O", 0.8459, 0.3086, 0.7001], ["O", 0.0148, 0.1599, 0.703], ["Ta", 0.4286, 0.852, 0.8166], ["Ta", 0.9609, 0.7973, 0.7294], ["O", 0.8688, 0.8546, 0.8952], ["O", 0.1161, 0.1144, 0.8521], ["O", 0.1424, 0.0006, 0.7004], ["O", 0.6251, 0.8064, 0.8669], ["O", 0.1758, 0.0024, 0.8096], ["Ta", 0.6732, 0.1203, 0.9333], ["O", 0.326, 0.6752, 0.6521], ["O", 0.992, 0.5277, 0.9622], ["O", 0.1864, 0.8656, 0.9632], ["O", 0.5138, 0.4994, 0.6539], ["O", 0.3417, 0.1211, 0.86], ["Ta", 0.0138, 0.3082, 0.6803], ["Ta", 0.637, 0.4826, 0.8386], ["O", 0.4772, 0.1065, 0.9092], ["O", 0.5407, 0.0162, 0.8559], ["O", 0.526, 0.4898, 0.9643], ["O", 0.6443, 0.7831, 0.9639], ["Ta", 0.0935, 0.6884, 0.8791], ["Be", 0.3471, 0.3465, 0.7434], ["O", 0.8628, 0.188, 0.6515], ["O", 0.5069, 0.0024, 0.9631], ["O", 0.868, 0.8582, 0.7001]]}, "definitions": "The barrier for holes is the channel's valence edge less the insulator's, and that for electrons is the insulator's conduction edge less the channel's. By our own rule, the glass's valence edge passes over one filled level for every 20 anions, which in oxides usually puts it 0.2 to 0.7 eV under the highest, and with nitrogen can put it further. Its conduction edge passes over up to as many empty levels that are spread over fewer than ten atoms.", "run_times": ["r²SCAN and HSE06 on the channel's crystal (8 atoms): 8 s on 16 vCPUs (Intel Xeon).", "melt, quench and vibrations of the glass with PET-MAD, 6 runs (110 atoms): 1,181 to 3,179 s each on 4 vCPUs (AMD EPYC, Intel Xeon).", "r²SCAN relaxation of the glass in the DFT code, 6 runs (110 atoms): 138 to 606 s each on 16 vCPUs (AMD EPYC, Intel Xeon).", "levels of the glass in the DFT code, once with HSE06 and twice with dielectric-dependent PBE0, 6 runs (110 atoms): 315 to 373 s each on 16 vCPUs (AMD EPYC, Intel Xeon).", "melt and quench of the insulator on the channel with PET-MAD, 10 runs (290 atoms): 1,152 to 1,842 s each on 16 vCPUs (AMD EPYC, Intel Xeon).", "r²SCAN relaxation of the stack in the DFT code, 10 runs (386 atoms): 238 to 728 s each on 16 vCPUs (Intel Xeon)."]}